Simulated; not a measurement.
{"formula": "ZnMoN2", "space_group": "P6_3/mmc", "property": "Bader charges", "method": {"name": "r²SCAN, with Bader's analysis of the density", "program": "our DFT code", "known_error": "In our tests on over 100 crystals, our DFT code's and VASP's mean charges of an element differed by 0.01 e in the median, and by about 0.3 e at most, in perchlorates, where our DFT code's match a calculation with all the electrons."}, "notes": ["A Bader charge is not an oxidation state: in a salt it's usually smaller, and in an alloy it also counts how the atoms share the space.", "Our own script averages the atoms' charges, and gives any maximum of the density on a bond between two like atoms of a non-metal or metalloid to those atoms."], "caution": "The crystal's structure or ground state is in some doubt; see the notes after the results.", "values": {"mean_charges_e": {"Zn": 1.26, "Mo": 1.71, "N": -1.48}, "mean_basin_volumes_Å3": {"Zn": 8.3, "Mo": 10.6, "N": 10.1}}, "structure": {"cell": {"a": 2.905, "c": 10.694}, "sites": [["Zn", "2a", 0, 0, 0], ["Mo", "2c", "1/3", "2/3", 0.25], ["N", "4f", "1/3", "2/3", 0.6294]], "relaxed_in": "r²SCAN", "starting_structure": "a calculated one from the Open Quantum Materials Database"}, "ground_state": {"method": "r²SCAN", "program": "our DFT code", "energy_above_hull_meV_per_atom": 22, "magnetic_order": "none"}, "notes_on_the_results": {"notes": ["The remaining notes are on the crystal's structure and ground state.", "Another structure of this formula, one from the Materials Project in space group P6_3mc, lies 15 meV per atom below the crystal.", "In r²SCAN, a gap as narrow as this crystal's is often half the real one, or less."]}, "run_times": {"this_property": ["Our DFT code, r²SCAN single point with Bader charges (8 atoms, 676 k-points): 10 s on 4 vCPUs (AMD EPYC)."]}}